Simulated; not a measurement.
{"formula": "GaTe", "space_group": "P6_3/mmc", "property": "effective masses", "method": {"name": "r²SCAN+rVV10 without spin–orbit coupling or phonons, as the bare bands' conductivity masses, averaged over each edge's carriers at 300 K", "program": "The DFT code and BoltzTraP2 26.3.1", "known_error": "In our tests against HSE06 with spin–orbit coupling, r²SCAN's mean masses were 8% off for the electrons of 12 semiconductors and 13% off for the holes of nine, which were mostly too light."}, "notes": ["A carrier's mass is the harmonic mean over directions.", "The distance to the next band is the least at one k-point, among the states within 0.1 eV of the edge.", "Spin–orbit coupling on its heavy atoms can change the masses markedly.", "The remaining notes are on the crystal's structure and ground state.", "Without spin–orbit coupling, a narrow gap in r²SCAN+rVV10 of a compound of Sb, Te, Hg or Tl can be too wide as well as too narrow."], "values": {"electron_mass_mₑ": 0.27, "electron_masses_by_direction_mₑ": {"in the ab plane": 0.26, "along c": 0.3}, "electron_density_of_states_mass_mₑ": 0.59, "effective_density_of_conduction_states_at_300_K_per_cm3": 1.1e+19, "conduction_bottom_at": "M", "distance_to_the_next_conduction_band_eV": 0.61, "hole_mass_mₑ": 0.29, "hole_masses_by_direction_mₑ": {"in the ab plane": 0.92, "along c": 0.12}, "hole_density_of_states_mass_mₑ": 0.46, "effective_density_of_valence_states_at_300_K_per_cm3": 7.7e+18, "valence_top_at": "Γ", "distance_to_the_next_valence_band_eV": 0.94}, "measured": ["Measured on GaTe (monoclinic, C2/m): hole mass 1.34 m_e.", "Measured on GaTe (C2/m): hole mass 0.6 m_e (single crystal, density-of-states mass from a fit to Hall data)."], "structure": {"cell": {"a": 4.068, "c": 16.987}, "sites": [["Ga", "4f", "1/3", "2/3", 0.1786], ["Te", "4f", "1/3", "2/3", 0.6044]], "relaxed_in": "r²SCAN+rVV10", "starting_structure": "a calculated one from the Materials Project"}, "ground_state": {"method": "r²SCAN+rVV10", "program": "dft", "energy_above_hull_meV_per_atom": 0, "magnetic_order": "none"}, "run_times": {"this_property": ["r²SCAN+rVV10 single point with band energies (8 atoms, 128 k-points, bands at 28 k-points): 12 s on 4 vCPUs (AMD EPYC).", "r²SCAN+rVV10 single point with band energies, 5 runs (8 atoms, 128 k-points): from 9 s (bands at 134 k-points) to 28 s (bands at 320 k-points) on 16 vCPUs, summing to 85 s.", "BoltzTraP2, band interpolation and Boltzmann transport (8 atoms, 3 bands, 307 irreducible k-points): 23 s on 4 vCPUs (AMD EPYC).", "Together these used 25 vCPU-minutes."]}}